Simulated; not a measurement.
{"material": "amorphous Ga₂Si₂O₇ on monolayer WSe₂", "family": "amorphous insulators on monolayer channels", "design": {"channel": "WSe2", "host": "Ga", "guest": "Si", "share": 0.5, "nitrogen": 0}, "what": "one periodic stack of amorphous Ga₂Si₂O₇ and monolayer WSe₂, with two interfaces", "formula": "Ga26W12H8O95Se24Si26", "method": "A stack is periodic, with one perfect trigonal prismatic sheet of 12 formula units between the two faces of a film of the insulator. The film was melted and quenched alone by the learned potential PET-MAD, with every mass set to 25 u, and four hydrogens on each face, which extra anions balance (two H₂O in an oxide). Restraints kept it within 21 Å, the anions apart, and each hydrogen on an anion near its face. That potential, with D3's dispersion, laid the sheet on the film and set the stack's height. Then r²SCAN+rVV10 relaxed its atoms for up to about eight steps at Γ, and r²SCAN at one other k-point lined up the sheet and the film's middle by the potentials at their atoms. The insulator's edges are medians over 6 cells of the glass alone, which PET-MAD quenched and r²SCAN relaxed. They are from PBE0 with 1/ε∞ of exact exchange, in one snapshot of PET-MAD's zero-point and 300 K vibrations. The sheet is cut from the 2H crystal, as r²SCAN+rVV10 relaxes that. Its edges are the free sheet's in HSE06, each moved as spin–orbit coupling moves r²SCAN's. The code is our DFT code, but for the crystal, the spin–orbit shifts and the glass's ε∞, which are VASP's.", "check_against_measurements": {"summary": "This method failed its check, against 20 barriers for holes by photoemission on MoS₂ and WS₂ of one or more layers. A change of insulator was 1.31 eV off (root mean square), where 0.5 was allowed and predicting no change gives 1.28. The values were 1.0 eV off, and the worst, one each of TiO₂ and ZnO, 2.5 eV. Three changes of channel on silica were 0.95 eV off, against 0.57. Six conduction edges by internal photoemission were from 0.4 eV too low to 1.4 eV too high. These figures are from before hydrogen was tethered to the anions in the melt. The channel's gap, which the barrier for electrons subtracts, is unchecked, as are the density, the permittivity and the bonds.", "properties": {}}, "caveats": ["The barriers rest on the dipoles of the film's faces, which the potential and the assumed amount of hydrogen set, and the standard errors leave that out. The potential feels no long-range field, and nothing keeps a film unpolarised. So a stack's barriers are for the film's middle, between faces whose own can differ by 2 eV. An insulator that is grown on a sheet may meet it quite differently, and its screening of the sheet's gap isn't included.", "A stack has a gap if r²SCAN gives it over 0.3 eV at its one k-point. The others are averaged in, and the mean is unsound if they are the majority.", "By our own rule, a cell is partly crystallised if its cations' strongest Bragg peak is over half a perfect crystal's. Glassy ones have 0.15 to 0.4 of it, and some lie between.", "The hybrid's gaps of these glasses can miss those of real films by about 2 eV either way. Silica's is 9.9 eV against a measured 8.9 (Afanas'ev and Stesmans, 2000).", "The quick quench leaves defects in some films, such as molecules of water, or silicon with under four anions."], "against_photoemission": "This very pair wasn't compared. In the check's SiO₂ on multilayer WSe₂, the insulator's conduction edge over the channel's valence edge is 0.41 eV below one group's measured value. This design may miss by another amount.", "this_stack": {"electron_barrier_ev": 1.145, "hole_barrier_ev": 3.93, "r2scan_gap_at_one_k_point_ev": 2.256}, "mean_of_all_stacks": {"electron_barrier_ev": 0.275, "hole_barrier_ev": 4.8, "percent_with_a_gap": 100.0}, "partly_crystallised": false, "strongest_bragg_peak_of_the_cations": 0.169, "closest_pair_across_without_hydrogen": {"atoms": "Se–O", "angstrom": 3.0}, "hydrogens_on_no_anion": 0, "oxygens_with_two_or_more_hydrogens": 2, "silicons_with_under_four_anions": 0, "quench_ps": 14.7, "structure_from_learned_potential": {"lattice_angstrom": [[11.424, 0.0, 0.0], [-5.712, 9.894, 0.0], [0.0, 0.0, 27.971]], "sites_fractional": [["W", 0.1877, 0.6957, 0.0569], ["Se", 0.8548, 0.3626, 0.9969], ["Se", 0.855, 0.3633, 0.1163], ["W", 0.3552, 0.0294, 0.057], ["Se", 0.022, 0.6966, 0.9972], ["Se", 0.0208, 0.6955, 0.1162], ["W", 0.1887, 0.1963, 0.0564], ["Se", 0.8561, 0.8645, 0.9975], ["Se", 0.8552, 0.8632, 0.1164], ["W", 0.3549, 0.53, 0.0565], ["Se", 0.0215, 0.1958, 0.9972], ["Se", 0.0231, 0.1972, 0.1163], ["W", 0.5222, 0.8649, 0.0576], ["Se", 0.1877, 0.5293, 0.9972], ["Se", 0.1878, 0.5282, 0.1159], ["W", 0.5228, 0.363, 0.0555], ["Se", 0.1888, 0.0291, 0.9973], ["Se", 0.1889, 0.0305, 0.1164], ["W", 0.6898, 0.6973, 0.0565], ["Se", 0.3551, 0.3634, 0.9964], ["Se", 0.3574, 0.3643, 0.1145], ["W", 0.8556, 0.0305, 0.0571], ["Se", 0.5216, 0.6993, 0.9987], ["Se", 0.5232, 0.6968, 0.1155], ["W", 0.6886, 0.1967, 0.0567], ["Se", 0.3551, 0.8627, 0.9977], ["Se", 0.3542, 0.8624, 0.1168], ["W", 0.8549, 0.5293, 0.0564], ["Se", 0.5213, 0.1943, 0.9968], ["Se", 0.522, 0.1974, 0.1158], ["W", 0.0219, 0.8631, 0.0569], ["Se", 0.6892, 0.5307, 0.9964], ["Se", 0.6879, 0.5291, 0.1156], ["W", 0.0207, 0.3622, 0.0566], ["Se", 0.6885, 0.0296, 0.9975], ["Se", 0.6894, 0.0313, 0.1167], ["O", 0.2844, 0.4812, 0.2964], ["Si", 0.7329, 0.4949, 0.6109], ["Si", 0.0667, 0.9885, 0.7683], ["Ga", 0.5742, 0.4174, 0.5209], ["O", 0.1489, 0.032, 0.4603], ["Si", 0.7381, 0.5208, 0.7975], ["Si", 0.1253, 0.5015, 0.752], ["O", 0.1372, 0.4066, 0.533], ["O", 0.2048, 0.5806, 0.6038], ["O", 0.7123, 0.2603, 0.7242], ["O", 0.4439, 0.7614, 0.6677], ["Si", 0.1127, 0.7325, 0.5058], ["Si", 0.9086, 0.1742, 0.6256], ["O", 0.2531, 0.29, 0.21], ["O", 0.7775, 0.1906, 0.6382], ["Ga", 0.4484, 0.3674, 0.4213], ["Ga", 0.5069, 0.3694, 0.3136], ["O", 0.0766, 0.8113, 0.4085], ["O", 0.4744, 0.4792, 0.3591], ["O", 0.5466, 0.8429, 0.761], ["O", 0.3949, 0.6198, 0.5401], ["O", 0.6856, 0.3588, 0.8062], ["O", 0.0187, 0.8968, 0.6269], ["O", 0.1007, 0.5391, 0.3321], ["Ga", 0.5312, 0.6579, 0.4987], ["O", 0.4978, 0.2738, 0.3723], ["O", 0.5718, 0.0894, 0.3976], ["O", 0.113, 0.137, 0.7893], ["O", 0.9405, 0.4426, 0.5682], ["Ga", 0.8385, 0.4543, 0.7105], ["O", 0.6131, 0.013, 0.6964], ["O", 0.7933, 0.2338, 0.347], ["O", 0.1168, 0.7467, 0.5631], ["Ga", 0.6965, 0.753, 0.8558], ["O", 0.658, 0.6108, 0.5219], ["O", 0.4153, 0.6268, 0.8298], ["O", 0.7515, 0.5393, 0.7392], ["O", 0.6353, 0.0908, 0.8033], ["Si", 0.4592, 0.1159, 0.3728], ["Ga", 0.9027, 0.2034, 0.4433], ["Ga", 0.7214, 0.8502, 0.4248], ["Si", 0.4886, 0.8675, 0.7106], ["O", 0.5526, 0.6408, 0.8993], ["Ga", 0.2635, 0.6807, 0.6592], ["O", 0.3201, 0.0251, 0.4014], ["Ga", 0.1028, 0.1183, 0.4129], ["O", 0.318, 0.2509, 0.3045], ["O", 0.1242, 0.3727, 0.7765], ["Ga", 0.2641, 0.9399, 0.8369], ["O", 0.355, 0.8765, 0.723], ["O", 0.0015, 0.0174, 0.3635], ["Ga", 0.9684, 0.4784, 0.4456], ["Ga", 0.2485, 0.3387, 0.34], ["O", 0.9645, 0.7246, 0.4912], ["O", 0.3876, 0.1107, 0.2312], ["Ga", 0.9736, 0.3597, 0.3383], ["O", 0.6569, 0.3843, 0.5702], ["Si", 0.4782, 0.6112, 0.3872], ["O", 0.2084, 0.5295, 0.7009], ["O", 0.9221, 0.1951, 0.5675], ["O", 0.6587, 0.8875, 0.8444], ["O", 0.3451, 0.3611, 0.8008], ["O", 0.6407, 0.5827, 0.8164], ["Ga", 0.9794, 0.0826, 0.3079], ["Si", 0.6233, 0.2143, 0.7772], ["O", 0.6308, 0.5138, 0.6446], ["O", 0.84, 0.4732, 0.6472], ["O", 0.913, 0.3511, 0.2662], ["O", 0.54, 0.1739, 0.6524], ["Si", 0.9536, 0.7677, 0.8436], ["O", 0.2826, 0.4052, 0.6049], ["O", 0.9543, 0.8674, 0.8012], ["Ga", 0.1586, 0.8728, 0.6162], ["Ga", 0.4404, 0.7427, 0.2447], ["Ga", 0.0434, 0.0532, 0.5153], ["Ga", 0.3451, 0.4545, 0.2362], ["O", 0.4448, 0.0691, 0.3174], ["O", 0.0652, 0.2634, 0.3259], ["O", 0.8947, 0.0341, 0.6435], ["O", 0.2333, 0.648, 0.8811], ["O", 0.3363, 0.6066, 0.3743], ["Ga", 0.2655, 0.1645, 0.2457], ["O", 0.625, 0.8277, 0.4774], ["Ga", 0.3373, 0.0233, 0.7311], ["O", 0.0275, 0.3007, 0.6526], ["O", 0.5185, 0.4918, 0.2612], ["Si", 0.2081, 0.2911, 0.7691], ["O", 0.1035, 0.6003, 0.4833], ["Si", 0.262, 0.5132, 0.5661], ["O", 0.7906, 0.7926, 0.6813], ["O", 0.258, 0.2839, 0.402], ["Ga", 0.4679, 0.5331, 0.7857], ["Ga", 0.0128, 0.591, 0.604], ["Si", 0.3034, 0.286, 0.5732], ["O", 0.2828, 0.0662, 0.6784], ["O", 0.3347, 0.7345, 0.2929], ["O", 0.8499, 0.7743, 0.882], ["O", 0.5151, 0.589, 0.7268], ["O", 0.6073, 0.7524, 0.3758], ["O", 0.0767, 0.0424, 0.2594], ["O", 0.3692, 0.0871, 0.8704], ["O", 0.8958, 0.9065, 0.5342], ["Si", 0.2009, 0.9337, 0.4374], ["O", 0.9925, 0.3613, 0.4072], ["O", 0.3845, 0.2494, 0.6116], ["O", 0.6414, 0.9767, 0.327], ["O", 0.5557, 0.348, 0.4625], ["O", 0.4671, 0.549, 0.4414], ["O", 0.6218, 0.1012, 0.2494], ["Si", 0.3865, 0.1214, 0.6334], ["Si", 0.6821, 0.0068, 0.2709], ["O", 0.1996, 0.9639, 0.7767], ["O", 0.3952, 0.3713, 0.5299], ["O", 0.122, 0.7166, 0.6537], ["O", 0.8579, 0.6347, 0.5872], ["O", 0.2127, 0.6356, 0.7853], ["Si", 0.9743, 0.3415, 0.5415], ["Si", 0.9262, 0.713, 0.4312], ["Si", 0.6594, 0.1571, 0.6742], ["O", 0.0114, 0.1427, 0.4644], ["O", 0.8928, 0.3144, 0.4897], ["Ga", 0.2013, 0.3763, 0.6673], ["O", 0.7761, 0.0482, 0.4098], ["O", 0.8287, 0.7726, 0.4262], ["O", 0.9793, 0.4835, 0.7453], ["Si", 0.5696, 0.9265, 0.81], ["O", 0.4023, 0.859, 0.8294], ["O", 0.2362, 0.8688, 0.4827], ["O", 0.6015, 0.3099, 0.2773], ["O", 0.3747, 0.6043, 0.2048], ["O", 0.8813, 0.6116, 0.824], ["O", 0.1044, 0.809, 0.8618], ["O", 0.162, 0.1571, 0.5602], ["Ga", 0.8364, 0.7315, 0.5375], ["O", 0.6111, 0.8698, 0.2394], ["Si", 0.3123, 0.6849, 0.8306], ["O", 0.0197, 0.979, 0.7147], ["O", 0.4692, 0.1599, 0.7655], ["O", 0.2437, 0.2951, 0.7131], ["Si", 0.5139, 0.1475, 0.2674], ["Si", 0.2581, 0.5975, 0.3239], ["Si", 0.9294, 0.9218, 0.6651], ["O", 0.8459, 0.0737, 0.2675], ["Si", 0.6945, 0.0886, 0.3692], ["Ga", 0.6627, 0.624, 0.6943], ["O", 0.8781, 0.5569, 0.4195], ["O", 0.3299, 0.9921, 0.5985], ["H", 0.8244, 0.3438, 0.2678], ["H", 0.5743, 0.4833, 0.2372], ["H", 0.8923, 0.2593, 0.258], ["H", 0.0263, 0.031, 0.2303], ["H", 0.4722, 0.6141, 0.8766], ["H", 0.3888, 0.1651, 0.8511], ["H", 0.5543, 0.5619, 0.911], ["H", 0.1642, 0.6732, 0.8843]]}, "structure_after_r2scan": {"lattice_angstrom": [[11.424, 0.0, 0.0], [-5.712, 9.894, 0.0], [0.0, 0.0, 27.971]], "sites_fractional": [["W", 0.1991, 0.7638, 0.0569], ["Se", 0.8662, 0.4301, 0.9973], ["Se", 0.8661, 0.4308, 0.1168], ["W", 0.3658, 0.097, 0.057], ["Se", 0.0326, 0.7634, 0.9969], ["Se", 0.0324, 0.7635, 0.1166], ["W", 0.1986, 0.2627, 0.0568], ["Se", 0.8662, 0.9312, 0.9971], ["Se", 0.8661, 0.9303, 0.1167], ["W", 0.3666, 0.5988, 0.0564], ["Se", 0.0323, 0.2636, 0.9973], ["Se", 0.0335, 0.2637, 0.1171], ["W", 0.5332, 0.9321, 0.057], ["Se", 0.1981, 0.5968, 0.9974], ["Se", 0.2003, 0.5975, 0.1166], ["W", 0.5324, 0.4296, 0.0565], ["Se", 0.1993, 0.0965, 0.9971], ["Se", 0.1985, 0.0964, 0.1166], ["W", 0.6992, 0.7647, 0.0567], ["Se", 0.3648, 0.4299, 0.9971], ["Se", 0.3661, 0.4317, 0.1151], ["W", 0.8664, 0.0976, 0.0571], ["Se", 0.5331, 0.7671, 0.9973], ["Se", 0.5328, 0.7649, 0.1163], ["W", 0.6991, 0.2641, 0.0571], ["Se", 0.3658, 0.9307, 0.9971], ["Se", 0.3659, 0.9305, 0.1169], ["W", 0.8661, 0.5971, 0.0568], ["Se", 0.5324, 0.2627, 0.997], ["Se", 0.5321, 0.264, 0.1169], ["W", 0.0325, 0.9299, 0.0567], ["Se", 0.6992, 0.5969, 0.997], ["Se", 0.6986, 0.5969, 0.1163], ["W", 0.0326, 0.4301, 0.0572], ["Se", 0.7001, 0.0981, 0.9973], ["Se", 0.6999, 0.0979, 0.117], ["O", 0.29, 0.47, 0.2951], ["Si", 0.7289, 0.4789, 0.6105], ["Si", 0.0572, 0.9641, 0.7663], ["Ga", 0.5717, 0.4031, 0.5212], ["O", 0.1505, 0.0211, 0.461], ["Si", 0.7254, 0.4998, 0.7971], ["Si", 0.1157, 0.4791, 0.7519], ["O", 0.1345, 0.3933, 0.5332], ["O", 0.2015, 0.5667, 0.6044], ["O", 0.7039, 0.242, 0.7227], ["O", 0.4398, 0.7396, 0.6667], ["Si", 0.1134, 0.7206, 0.5062], ["Si", 0.9032, 0.1579, 0.625], ["O", 0.2707, 0.2829, 0.2081], ["O", 0.7708, 0.1719, 0.6375], ["Ga", 0.4495, 0.3556, 0.4208], ["Ga", 0.513, 0.3582, 0.3138], ["O", 0.077, 0.8016, 0.4086], ["O", 0.4776, 0.4674, 0.3599], ["O", 0.5422, 0.825, 0.7601], ["O", 0.3933, 0.6042, 0.5409], ["O", 0.6699, 0.3367, 0.8041], ["O", 0.0076, 0.875, 0.6247], ["O", 0.1045, 0.5269, 0.3311], ["Ga", 0.5297, 0.6452, 0.4992], ["O", 0.5001, 0.2613, 0.3728], ["O", 0.5726, 0.0761, 0.3987], ["O", 0.1053, 0.1128, 0.7875], ["O", 0.9381, 0.4281, 0.5693], ["Ga", 0.8294, 0.4363, 0.7105], ["O", 0.6014, 0.9944, 0.6954], ["O", 0.7972, 0.224, 0.3505], ["O", 0.115, 0.7343, 0.5633], ["Ga", 0.6773, 0.7298, 0.8547], ["O", 0.6555, 0.5966, 0.5226], ["O", 0.4149, 0.6098, 0.829], ["O", 0.7427, 0.5216, 0.7388], ["O", 0.6205, 0.0704, 0.8014], ["Si", 0.4613, 0.1034, 0.3732], ["Ga", 0.9058, 0.1933, 0.4431], ["Ga", 0.7224, 0.8384, 0.4259], ["Si", 0.4832, 0.8454, 0.7096], ["O", 0.5543, 0.6263, 0.9053], ["Ga", 0.258, 0.665, 0.6603], ["O", 0.3211, 0.0138, 0.4017], ["Ga", 0.1059, 0.1094, 0.4133], ["O", 0.3245, 0.2418, 0.3036], ["O", 0.1107, 0.3459, 0.7741], ["Ga", 0.2515, 0.9121, 0.8353], ["O", 0.3439, 0.8462, 0.7216], ["O", 0.0014, 0.0079, 0.3647], ["Ga", 0.9735, 0.4674, 0.4453], ["Ga", 0.254, 0.3284, 0.339], ["O", 0.9648, 0.7112, 0.4911], ["O", 0.3943, 0.0985, 0.2317], ["Ga", 0.9774, 0.3478, 0.3385], ["O", 0.6518, 0.3662, 0.5704], ["Si", 0.4789, 0.5987, 0.3878], ["O", 0.2021, 0.5118, 0.7013], ["O", 0.9184, 0.181, 0.5669], ["O", 0.6463, 0.8691, 0.8445], ["O", 0.333, 0.3395, 0.7996], ["O", 0.6278, 0.5606, 0.8162], ["Ga", 0.9854, 0.0729, 0.3077], ["Si", 0.6094, 0.193, 0.7749], ["O", 0.6261, 0.4991, 0.6433], ["O", 0.8352, 0.4584, 0.6473], ["O", 0.9113, 0.3404, 0.2681], ["O", 0.5329, 0.1548, 0.6501], ["Si", 0.9393, 0.7467, 0.8426], ["O", 0.2783, 0.3913, 0.6051], ["O", 0.9429, 0.843, 0.7982], ["Ga", 0.1574, 0.8634, 0.6176], ["Ga", 0.4486, 0.7311, 0.2448], ["Ga", 0.044, 0.0413, 0.5152], ["Ga", 0.3581, 0.4457, 0.2349], ["O", 0.4481, 0.056, 0.3182], ["O", 0.0704, 0.2532, 0.326], ["O", 0.8877, 0.0167, 0.6424], ["O", 0.2342, 0.6247, 0.8823], ["O", 0.3374, 0.5927, 0.3736], ["Ga", 0.2734, 0.1543, 0.2446], ["O", 0.6265, 0.8155, 0.4788], ["Ga", 0.3248, 0.9932, 0.7287], ["O", 0.0214, 0.2829, 0.6528], ["O", 0.5294, 0.4841, 0.263], ["Si", 0.1977, 0.2671, 0.7673], ["O", 0.1057, 0.5884, 0.4841], ["Si", 0.2587, 0.5, 0.5666], ["O", 0.7806, 0.7757, 0.6804], ["O", 0.2612, 0.2723, 0.4014], ["Ga", 0.4569, 0.5115, 0.7851], ["Ga", 0.0083, 0.5801, 0.6035], ["Si", 0.2994, 0.2713, 0.5748], ["O", 0.2701, 0.0239, 0.6731], ["O", 0.3397, 0.7227, 0.2921], ["O", 0.8347, 0.7562, 0.8795], ["O", 0.5046, 0.5664, 0.7259], ["O", 0.6079, 0.7407, 0.3771], ["O", 0.0842, 0.0368, 0.2591], ["O", 0.3705, 0.0648, 0.863], ["O", 0.8949, 0.8929, 0.5321], ["Si", 0.2018, 0.9227, 0.4377], ["O", 0.0014, 0.3518, 0.4076], ["O", 0.3755, 0.2355, 0.6158], ["O", 0.6464, 0.9661, 0.3286], ["O", 0.5576, 0.3391, 0.4623], ["O", 0.4656, 0.5368, 0.4421], ["O", 0.6268, 0.0886, 0.2509], ["Si", 0.3811, 0.1031, 0.6302], ["Si", 0.6877, 0.9955, 0.2724], ["O", 0.1887, 0.9376, 0.7743], ["O", 0.3924, 0.3523, 0.5312], ["O", 0.1185, 0.7037, 0.6535], ["O", 0.854, 0.6175, 0.586], ["O", 0.2021, 0.6085, 0.787], ["Si", 0.9718, 0.3285, 0.5415], ["Si", 0.9271, 0.7002, 0.4311], ["Si", 0.6517, 0.1388, 0.673], ["O", 0.0152, 0.1344, 0.4651], ["O", 0.8929, 0.3036, 0.4894], ["Ga", 0.1959, 0.3603, 0.6672], ["O", 0.7768, 0.0354, 0.4119], ["O", 0.8265, 0.7564, 0.4266], ["O", 0.971, 0.4642, 0.7446], ["Si", 0.5585, 0.9069, 0.8093], ["O", 0.3907, 0.8352, 0.8276], ["O", 0.2365, 0.8561, 0.4826], ["O", 0.6079, 0.2967, 0.2789], ["O", 0.3896, 0.5962, 0.2042], ["O", 0.8678, 0.589, 0.824], ["O", 0.0907, 0.7887, 0.8606], ["O", 0.1574, 0.1424, 0.562], ["Ga", 0.8349, 0.7181, 0.5369], ["O", 0.6192, 0.858, 0.2416], ["Si", 0.3077, 0.6615, 0.8308], ["O", 0.0138, 0.9584, 0.7124], ["O", 0.4585, 0.1392, 0.7584], ["O", 0.2346, 0.2715, 0.7114], ["Si", 0.5189, 0.135, 0.2682], ["Si", 0.2619, 0.585, 0.3226], ["Si", 0.9207, 0.9025, 0.6634], ["O", 0.8512, 0.0655, 0.269], ["Si", 0.697, 0.0767, 0.3709], ["Ga", 0.6539, 0.6062, 0.6937], ["O", 0.8828, 0.5451, 0.4189], ["O", 0.3223, 0.9832, 0.5914], ["H", 0.822, 0.3317, 0.2698], ["H", 0.5922, 0.4859, 0.2395], ["H", 0.8931, 0.2508, 0.2579], ["H", 0.0313, 0.0175, 0.2301], ["H", 0.4623, 0.571, 0.8934], ["H", 0.3626, 0.1395, 0.8505], ["H", 0.5792, 0.5764, 0.9278], ["H", 0.1593, 0.6395, 0.888]]}, "definitions": "The barrier for holes is the channel's valence edge less the insulator's, and that for electrons is the insulator's conduction edge less the channel's. By our own rule, the glass's valence edge passes over one filled level for every 20 anions, which in oxides usually puts it 0.2 to 0.7 eV under the highest, and with nitrogen can put it further. Its conduction edge passes over up to as many empty levels that are spread over fewer than ten atoms.", "run_times": ["r²SCAN and HSE06 on the channel in our DFT code, 2 runs (3 to 12 atoms): 24 to 45 s each on 16 vCPUs (AMD EPYC, Intel Xeon).", "melt, quench and vibrations of the glass with PET-MAD, 6 runs (121 atoms): 2,472 to 2,570 s each on 4 vCPUs (AMD EPYC).", "r²SCAN relaxation of the glass in our DFT code, 6 runs (121 atoms): 271 to 536 s each on 16 vCPUs (AMD EPYC, Intel Xeon).", "levels of the glass in our DFT code, once with HSE06 and twice with dielectric-dependent PBE0, 6 runs (121 atoms): 306 to 722 s each on 16 vCPUs (AMD EPYC).", "melt and quench of the film with PET-MAD, 16 runs (155 atoms): 1,133 to 2,859 s each on 4 vCPUs (AMD EPYC, Intel Xeon).", "relaxation of the sheet on the film with PET-MAD and D3, 16 runs (191 atoms): 289 to 915 s each on 4 vCPUs (AMD EPYC, Intel Xeon).", "r²SCAN+rVV10 relaxation of the stack in our DFT code, 16 runs (191 atoms): 80 to 355 s each on 16 vCPUs (AMD EPYC, Intel Xeon)."]}